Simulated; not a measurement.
{"formula": "DyZnTl", "space_group": "P6_3/mmc", "property": "electric field gradients and quadrupole couplings", "method": {"name": "r²SCAN", "program": "our DFT code", "known_error": "In our tests on 74 crystals, 83 quadrupole couplings of various elements lay typically 10% from the measured ones, and within 25% four times in five, though small ones can be far off."}, "notes": ["The gradients are for atoms at rest. Vzz is the tensor's principal value of largest size. A coupling is the size of eQVzz/h, for the isotope's tabulated quadrupole moment Q (Stone, IAEA, INDC(NDS)-0833, 2021).", "Spin–orbit coupling is left out, which can move the gradients at and beside Tl. In our tests it moved some heavy elements' by next to nothing, and Bi's in Bi₂Se₃ by over half.", "We haven't compared a gradient at Tl with measurement, so the known error doesn't cover it.", "In our tests on five metals of lanthanides with 4f in the core, each relaxed in both codes, our DFT code's and VASP's gradients at atoms other than the lanthanide and Pt differed by up to a quarter, and small ones and their asymmetries by more.", "Any hyperfine field from the 4f moments of Dy is left out.", "The remaining notes are on the crystal's structure and ground state.", "A real form can lie above another if it is made at high pressure or temperature. DFT can also misrank two forms, as r²SCAN puts rutile above anatase, and hcp Co above bcc.", "Dy is calculated as trivalent, with its 4f electrons held in the core, so their moment and levels are left out. Its PAW file is pslibrary's, regenerated with an added f projector that was set by agreement with VASP.", "The ground state's values with spin–orbit coupling are our DFT code's without it, plus the changes that VASP finds in r²SCAN, since our DFT code can't add it with our PAW files that hold 4f electrons in the core."], "caution": "Some of these results are doubtful; see the notes after them.", "structure": {"cell": {"a": 4.627, "c": 7.332}, "sites": [["Dy", "2a", 0, 0, 0], ["Zn", "2c", "1/3", "2/3", 0.25], ["Tl", "2d", "1/3", "2/3", 0.75]], "relaxed_in": "r²SCAN", "starting_structure": "a calculated one from the Materials Project"}, "values": {"sites": {"Dy": {"Vzz_1e21_V_per_m2": null}, "Zn": {"Vzz_1e21_V_per_m2": 5.26, "asymmetry": 0.0, "Vzz_axis": "along c", "isotope": "67Zn", "quadrupole_coupling_size_MHz": 15.5, "highest_NQR_line_MHz": 4.66}, "Tl": {"Vzz_1e21_V_per_m2": 13.4, "asymmetry": 0.0}}}, "ground_state": {"method": "r²SCAN", "program": "our DFT code", "energy_above_hull_meV_per_atom": 57, "magnetic_order_without_4f_moments": "none"}, "notes_on_the_results": {"notes": ["In 10²¹ V/m², Vzz comes out as −6.11 (asymmetry 0.00) at Dy. That isn't given as a value, since the 4f electrons are frozen as a round shell, which leaves out their own gradient.", "At Tl, a coarser mesh of k-points may change the gradient by up to a quarter, or by 0.04 × 10²¹ V/m² where it is small.", "The remaining notes are on the crystal's structure and ground state.", "The crystal lies 57 meV per atom above another structure of this formula, one from OQMD in space group P6_3mc."]}, "run_times": {"this_property": ["Our DFT code, r²SCAN single point with electric field gradients, 2 runs (6 atoms): 20 s (1,764 k-points) and 27 s (3,300 k-points) on 4 vCPUs (AMD EPYC)."]}}